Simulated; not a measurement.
{"formula": "AsTeSe", "space_group": "C2/m", "property": "point defect", "of": {"defect": "As vacancy"}, "method": {"name": "r²SCAN+rVV10 supercell at one k-point, searched from several starting structures in PBEsol, corrected for its size, and set against HSE06's band edges", "program": "VASP 6.6.1, with our DFT code for the band edges and the permittivity, and pydefect 0.10.1 for the correction", "known_error": "This sort of defect wasn't checked systematically, but donors' levels deeper than 0.1 eV were 0.4 eV from measured ones on average, and anion vacancies' 0.6 eV; formation energies were 0.5 eV off for Schottky and Frenkel pairs, nearly all in halides, and a like calculation of neutral oxygen vacancies was 0.8 eV off."}, "notes": ["The remaining notes are on the crystal's structure and ground state.", "The ground state's two gaps alone don't show whether spin–orbit coupling has inverted the bands.", "With spin–orbit coupling a gap in r²SCAN+rVV10 is usually too narrow, unless the bands are inverted, so it needn't be nearer the real one than the gap without."], "caution": "Some of these results are doubtful; see the notes after them.", "structure": {"cell": {"a": 11.079, "b": 3.993, "c": 7.98, "beta": 106.28}, "sites": [["As", "4i", 0.1272, 0, 0.3415], ["Te", "4i", 0.373, 0, 0.9167], ["Se", "4i", 0.3496, 0, 0.4028]], "relaxed_in": "r²SCAN+rVV10", "starting_structure": "a calculated one from the Alexandria database"}, "values": {"host_band_gap_eV": 0.65, "stable_charges": [0, -1, -3], "further_charges_may_be_stable": true, "transition_levels": [{"charges": "0/-1", "above_valence_band_eV": 0.0, "below_conduction_band_eV": 0.65, "kind": "shallow acceptor"}, {"charges": "-1/-3", "above_valence_band_eV": 0.02, "below_conduction_band_eV": 0.63}], "formation_energy_with_fermi_level_at_valence_band_top_eV": {"0": 0.92, "-1": 0.93, "-3": 0.97}, "formation_energy_with_fermi_level_in_mid_gap_eV": -0.01, "growth_for_these_energies": {"favours_the_defect": "most", "chemical_potentials_from_elements_at_0_K_eV": {"As": -0.02}, "in_equilibrium_with": ["the phases into which the crystal would decompose, in its place", "elemental Te", "solid As₂Te₃ from the Materials Project"]}}, "ground_state": {"method": "r²SCAN+rVV10", "program": "our DFT code", "energy_above_hull_meV_per_atom": 38, "magnetic_order": "none"}, "notes_on_the_results": {"notes": ["Charges from +3 to −3 were calculated, in a supercell of 48 atoms whose images lie 11.3 Å apart. There, at one mean-value k-point, away from Γ, VASP relaxed 17 defect structures with PBEsol, and then, with r²SCAN+rVV10, the best at each charge that the defect held. A relaxation stops, often at its first step in the second functional, once it is predicted to gain under 4 meV more in the first or 8 meV in the second, and that gain is counted. One that runs out of steps may have up to 50 meV left. The size correction (after Kumagai and Oba) uses a static permittivity taken as 8 to over 200 by axis. In our DFT code's perturbation theory with r²SCAN a polar vibration is imaginary, at 49i cm⁻¹, perhaps only for want of k-points, and that vibration is taken as real and very soft. That functional gives this crystal a direct gap of only 0.35 eV, so the permittivity is a rough one, from a coarse k-mesh that avoids the points of high symmetry.", "Aligned by the mean electrostatic potential, HSE06's valence-band top lies 0.13 eV below r²SCAN+rVV10's, and its conduction-band bottom 0.21 eV above r²SCAN+rVV10's, whose gap is 0.31 eV with the supercell's settings. These values leave out spin–orbit coupling, which narrows the ground state's gap by 0.18 eV. Unless it is said below, a deep level stays put while those edges move, so its depth changes by that edge's shift.", "The level (0/−1) is shallow: no deeper state of its hole was found by a search that began in PBEsol, and a hydrogen-like model with a calculated band mass of 0.32 free-electron masses binds it by under 0.01 eV. The level (−1/−3) is where those two charges cross, but the charge −2 may be stable between them, since its hole might trap itself in so polar a crystal, and no distortion that would trap it was calculated. The charge of −1 may not be stable at all, since the state at a charge of −2 may lie lower.", "At a charge of −1, its 3 nearest Se (at first 2.37 to 2.81 Å away) move about 0.1 Å outwards, and its 2 nearest Te (at first 2.87 Å away) move by 0.4 to 0.7 Å inwards, and two Te have formed a bond of 2.89 Å. At a charge of −3, its 3 nearest Se (at first 2.37 to 2.81 Å away) move about 0.05 Å outwards, and its 2 nearest Te (at first 2.87 Å away) move by up to 0.2 Å outwards and 0.6 Å inwards.", "These energies put the crystal 38 meV per atom above its competing phases of other formulas, so it is taken as level with them, which narrows the chemical potentials' range or fixes them.", "These further numbers aren't settled. A state at a charge of −2 isn't counted, since a carrier might trap itself more deeply. If it is counted, then by r²SCAN+rVV10's own states, at −1, −2 and −3, (−2/−3) lies 0.07 eV inside the valence band.", "With the Fermi level less than 0.33 eV below the conduction-band bottom its energy is below zero, so it would form until it had pushed the Fermi level back.", "The remaining notes are on the crystal's structure and ground state.", "In r²SCAN+rVV10, a gap as narrow as this crystal's is often half the real one, or less."]}, "run_times": {"this_property": ["Our DFT code, r²SCAN single point, 2 runs (6 atoms): 4 s (60 k-points) and 37 s (240 k-points) on 4 vCPUs.", "Our DFT code, r²SCAN single point with band energies, 4 runs (6 atoms): from 5 s (144 k-points, bands at 33 k-points) to 17 s (144 k-points, bands at 20 k-points) on 4 vCPUs, summing to 43 s.", "Our DFT code, HSE06 single point with band energies, 2 runs (6 atoms, 108 k-points): 50 s (bands at 1 k-point) and 99 s (bands at 3 k-points) on 16 vCPUs.", "Our DFT code, r²SCAN DFPT permittivity and Born charges with their ground state (6 atoms, 60 k-points): 5.1 min on 4 vCPUs (Intel Xeon Platinum 8488C).", "Our DFT code, r²SCAN DFPT Γ-point phonons with their ground state (6 atoms, 60 k-points): 13 min on 4 vCPUs (Intel Xeon 6975P-C).", "pydefect, finite-size charge corrections, 18 runs: 3 to 4 s each on 4 vCPUs (AMD EPYC), summing to 60 s.", "Its runs, timed or not, include those on the perfect crystal, and any on an element, but not those behind its hull of competing phases."]}}